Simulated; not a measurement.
{"formula": "Ti3PdO", "space_group": "Cmcm", "property": "relaxed structure and formation energy", "method": {"name": "r²SCAN", "program": "dft", "known_error": "On compounds other than oxides and halides in our tests, it missed measured formation enthalpies by 0.06 eV per atom and volumes by 1.6% on average. Its competing phases and elements may have used any of our builds. Put on one zero, their energies agreed within 0.13 meV per atom in nine of ten, but about one magnetic run in fifty ended in another state."}, "notes": ["A learned potential took the relaxation's first steps, and DFT finished it. No distortion of lower symmetry was looked for, except any that an order of spins or orbitals brings, so the crystal may be unstable against one.", "The hull is built from a list of measured and predicted phases of these elements, in the same method. Most of those were relaxed by a learned potential and then loosely by DFT, which in a few left the potential's cell as it was.", "In our tests the cohesive energies of 22 transition metals missed by 0.4 eV per atom on average, and a compound carries its elements' errors in proportion.", "The states at the Fermi level are averaged over about 0.1 eV.", "A label such as Ti1 counts that element's sites, in the structure's order."], "values": {"formation_energy_eV_per_atom": -1.402, "energy_above_hull_meV_per_atom": 27, "cohesive_energy_eV_per_atom": 5.6, "band_gap_eV": 0.0, "states_at_fermi_level_per_eV_per_atom": 0.69, "unenhanced_sommerfeld_coefficient_mJ_per_K2_per_mol_of_atoms": 1.62, "density_g_per_cm3": 6.48, "volume_Å3_per_atom": 13.63, "magnetic_order": "none", "dimensions_of_bonding": 3, "is_polar": false, "nearest_neighbours_Å": {"Ti–O": 2.08, "Ti–Pd": 2.62}, "neighbours": {"Ti1": "2 O at 2.13 Å (154° apart), 3 Pd (2 at 2.68 and 1 at 3.13 Å) and 10 Ti (4 at 2.91, 4 at 3.05 and 2 at 3.08 Å)", "Ti2": "2 O at 2.08 Å (95° apart), 3 Pd (2 at 2.62 and 1 at 2.82 Å) and 10 Ti at 2.81 to 3.34 Å", "Pd": "9 Ti at 2.62 to 3.13 Å and 2 Pd at 3.08 Å", "O": "6 Ti (4 at 2.08 and 2 at 2.13 Å) [OTi₆ octahedron, angles 85 to 95°]"}, "lowest_mixture_of_other_formulas": [{"formula": "Ti4Pd2O", "space_group": "Fd-3m", "share_of_atoms": 0.7, "formation_energy_eV_per_atom": -1.19, "structure_is_by_analogy": true}, {"formula": "Ti2O", "space_group": "Pnnm", "share_of_atoms": 0.3, "formation_energy_eV_per_atom": -1.986, "structure_is_by_analogy": true}], "energy_above_that_mixture_meV_per_atom": 27}, "structure": {"cell": {"a": 3.078, "b": 10.642, "c": 8.323}, "sites": [["Ti", "4c", 0, 0.0445, 0.25], ["Ti", "8f", 0, 0.3739, 0.0492], ["Pd", "4c", 0, 0.7506, 0.25], ["O", "4a", 0, 0, 0]], "relaxed_in": "r²SCAN", "before_relaxation": {"source": "a calculated one from the Open Quantum Materials Database", "space_group": "Cmcm", "cell": {"a": 3.088, "b": 10.639, "c": 8.337}, "sites": [["Ti", "4c", 0, 0.0429, 0.25], ["Ti", "8f", 0, 0.3734, 0.0491], ["Pd", "4c", 0, 0.7497, 0.25], ["O", "4a", 0, 0, 0]]}}, "notes_on_the_results": {"notes": ["The formation energy is relative to ω-Ti (lower in r²SCAN than its usual form), fcc Pd (ferromagnetic in r²SCAN, unlike the real metal; the moments lower that metal by about 10 meV per Pd atom) and O₂ molecules.", "Another structure of this formula, one from the Materials Project in space group I4/mcm, lies 7 meV per atom below the crystal. That structure has a formation energy of −1.409 eV per atom and 13.6 Å³ per atom, and is listed with 10 atoms in its primitive cell. On its own mesh of k-points, that structure's gap is zero in r²SCAN (a full calculation may find another magnetic order, and a gap that differs by about 1 eV).", "No lower state came from starting with parallel or opposed spins."]}, "run_times": {"relaxation_and_ground_state": ["The learned potential PET-MAD, first guess at the structure, which DFT may not use (10 atoms): 12 s on 4 vCPUs (AMD EPYC).", "r²SCAN single point, 9 runs (10 atoms): from 14 s to 52 s (both of those: 288 k-points, spin-polarised, light settings) on 4 vCPUs, summing to 4.6 min.", "r²SCAN single point, 3 runs (spin-polarised, light settings): from 13 s (10 atoms, 288 k-points) to 29 s (20 atoms, 144 k-points) on 16 vCPUs, summing to 60 s.", "r²SCAN relaxation (10 atoms, 288 k-points, 6 steps): 12 s on 16 vCPUs (Intel Xeon).", "r²SCAN single point with band energies (10 atoms, 432 k-points, bands at 286 k-points): 14 s on 16 vCPUs (Intel Xeon).", "Together these used 42 vCPU-minutes."]}}